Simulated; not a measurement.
{"what": "Modifying a surface, as before an etch: 2 N replaced by 3 O, on a rearranged form of bare β-Si₃N₄(0001)", "coverage": "3 exchanges in the cell, which is 2.0 per nm², or 1 for each (1×1) cell of the unreconstructed face", "series": "The coverage changes, through 1, 2, 3, 4, 6 and 8 in the cell.", "method": "Plane-wave PAW DFT in our DFT code, with a smooth cutoff centred on 570 eV, a Γ-centred 2×2 mesh, a dipole correction, and Gaussian smearing of 0.02 eV, extrapolated to zero. Slabs and gases were relaxed in r²SCAN+rVV10. RPBE, rev-vdW-DF2 and HSE06 are single points on the r²SCAN+rVV10 structures and lattice, and of those only rev-vdW-DF2 has dispersion. The cell keeps the untreated lattice, so a modified layer can be strained. Energies have no zero-point, thermal or spin–orbit terms, and none is a barrier. Each slab's energy had a search for lower electronic states, spin-polarised ones included (a lighter one in HSE06). Each gas is the lowest of a few shapes, in each functional's own lowest spin, which needn't be the measured ground state.", "starting_surface": "H₁₈N₆₀Si₄₅, over 149.9 Å². The slab was cut from the bulk crystal, with five atomic planes. Its lowest layers are held at the bulk's places, and their cut bonds are capped with H. Its top was annealed with the learned potential PET-MAD-S 1.6, and r²SCAN+rVV10 then chose among several forms. This is the cleaved face, whose threefold Si and twofold N atoms have states in the gap. The crystal's own narrow channels run straight through the slab, to its held back. All that, and any count in its name, describes the surface as it was first made. A further search with nothing added, on learned potentials and then in DFT, found a rearranged form, which is the start here. Its energy against the first, in eV a cell, is -1.51 in r²SCAN+rVV10, -1.93 in RPBE and -1.71 in rev-vdW-DF2. Back bonds broken: 3 Si–N. New ones: 9 Si–N. Pairs of tetrahedra that share an edge, which may be unusually reactive: 9, against 0 at first. Atoms other than H, N, O, S and halogens that lie over 1.2 Å from the first places that they best match: 3 Si (up to 2.2 Å). A real surface needn't have this form.", "search": "Basin hopping with short anneals, on the learned potentials PET-MAD-XS and PET-MAD-S (1.6), which have no spin, tried 13,784 structures, with the added atoms on the surface, in its bonds and beneath it. From the lowest, 400 more were tried on another learned potential. The lowest from a search that began on the surface as it was first made was a start and a candidate too. The lowest structures at a neighbouring coverage (after a further search) were also tried here, first on a learned potential. The structure shown was missed by this coverage's own search, and found by a further search from a neighbouring coverage's lowest. The surface's own atoms could move, but none was added or lost beyond the exchange, which fixes only the net composition. A structure didn't count if a molecule had come off, if two like added atoms had bonded, if one lay among the held atoms, or if it stood over 6 Å above the starting top. DFT calculated 27 of them and relaxed 14, with PET-MAD-S choosing the optimiser's steps. The lowest in this cell needn't be the real surface's form, nor one that it can reach.", "known_errors": "This surface's values haven't been checked against measurements. On elemental metals, r²SCAN+rVV10 overbound 14 measured adatoms by a mean 12% of their bonds (0.41 eV), and RPBE erred by 5%. Against nine measured enthalpies of reactions among main-group gases, the bare electronic energies were off by a mean 2% (0.16 eV) in r²SCAN+rVV10, 8% in RPBE, 5% in rev-vdW-DF2 and 2% in HSE06. Against four of tungsten's fluorides, which also lack spin–orbit coupling, r²SCAN+rVV10 overbound by a mean 7% (0.9 eV). Removal energies haven't been checked against measurements, and aren't etch rates. They can jump by several eV between coverages, with how well the hole heals. Of about 1,600 whose remaining atoms another calculation also reached, a fifth were over 10% lower with the rest in its lowest known form. RPBE's removal energies can be far below the others'. In one test each on Si, TiN and HfO₂, relaxing the slabs in RPBE at its own volume raised them by 1, 5 and 19% (up to 0.65 eV), which closed under a fifth of that difference. A second search, twice as hard and from another seed, ended over 0.05 eV a cell above or below the first in 3 of 78 plain overlayers, and in 33 of 76 rebuilt layers. Those 33 differed by a median 3% of the mean reaction energy (0.04 eV), and four by over 10%. On the same structures and one k-point, VASP differed from our DFT code by a mean 0.7% in both 173 reaction energies (0.01 eV) and 100 removal energies (0.03 eV). Lower structures can still have been missed. A rebuilt layer's shift of levels depends on the structure that its search ended in, which all the methods share. In 76 such layers a second search moved it by a mean 22% (0.24 eV) in r²SCAN+rVV10, and by up to 2 eV, with a change of sign. It moved 78 plain overlayers' shifts by a mean 4%, and seven of those by 0.05 to 0.5 eV.", "doubts": ["Some of these results are doubtful; see the notes after them."], "lowest_structure_in_r²SCAN+rVV10": "Back bonds broken in the cell, besides those of the atoms that were exchanged: 7. Added atoms that lie beneath a neighbour: 0. Atoms other than H, N, O, S and halogens that lie over 1.2 Å from the starting places that they best match: 7 Si (up to 2.6 Å). New bonds among the surface's own atoms: 8 Si–N. These changes count from the rearranged start. Of the back bonds of the surface as it was first made it breaks fewer (6), so some may only undo that rearrangement.", "reaction_energies_eV (negative is downhill)": [{"reaction": "2 N(surface) + 3 H₂O(g) → 3 O(surface) + 2 NH₃(g)", "mean_from_the_starting_surface": {"r²SCAN+rVV10": -5.99, "RPBE": -5.06, "rev-vdW-DF2": -5.38, "HSE06": -5.73}, "methods_on_its_sign": "they agree", "mean_from_2_to_3_in_the_cell": {"r²SCAN+rVV10": -5.75, "RPBE": -5.02, "rev-vdW-DF2": -5.25, "HSE06": -5.53}}, {"reaction": "2 N(surface) + 3/2 O₂(g) → 3 O(surface) + N₂(g)", "mean_from_the_starting_surface": {"r²SCAN+rVV10": -11.45, "RPBE": -10.53, "rev-vdW-DF2": -10.97, "HSE06": -11.36}, "methods_on_its_sign": "they agree"}], "the_modified_layer": {"about": "All in r²SCAN+rVV10, as means over each group. For the surface's own atoms, two numbers are the values before and after the modification. Bonds are judged by distance. A back bond joins two of the starting surface's atoms, other than H and terminal groups, and counts as broken once it's 25% longer or another atom has gone into it. ICOHP (more negative for a stronger covalent bond, and not a bond energy) and the bond order ICOBI come from our DFT code's own, still provisional projection, and compare only between bonds of the same elements. Bader's charges are left out where their basins are in doubt. Löwdin's depend on the projection, and show only trends.", "added_atoms": [{"atoms": "9 O, bonded to 2 Si", "height_over_those_Å": 0.72, "Bader_charge_e": -1.67, "Löwdin_charge_e": -0.79, "O–Si": {"length_Å": 1.648, "range_Å": [1.62, 1.69], "ICOHP_eV": -8.58, "ICOBI": 0.75}}], "lowest_and_highest_added_atom_over_the_starting_top_Å": [-3.52, 0.83], "mean_distance_to_the_nearest_like_added_atom_Å": {"O": 2.99}, "the_surface's_atoms": [{"atoms": "9 Si, bonded to 1 O of the added atoms", "rise_Å": 0.09, "Bader_charge_e": [3.16, 3.23], "change_of_Löwdin_charge_e": 0.1, "back_bonds_an_atom": {"before": 3.9, "kept": 2.8, "broken": 0.4, "lost_in_the_exchange": 0.7, "new": {"N": 0.2}}, "kept_back_bonds": {"to": "N", "length_Å": [1.751, 1.735], "ICOHP_eV": [-7.89, -8.08], "ICOBI": [0.794, 0.788]}}, {"atoms": "3 Si, bonded to 2 O of the added atoms", "rise_Å": 0.64, "Bader_charge_e": [3.13, 3.26], "change_of_Löwdin_charge_e": 0.2, "back_bonds_an_atom": {"before": 4.0, "kept": 1.7, "broken": 0.3, "lost_in_the_exchange": 2.0, "new": {"N": 0.3}}, "kept_back_bonds": {"to": "N", "length_Å": [1.756, 1.747], "ICOHP_eV": [-7.6, -7.75], "ICOBI": [0.763, 0.762]}}, {"atoms": "1 Si, bonded to 3 O of the added atoms", "rise_Å": 0.21, "Bader_charge_e": [3.05, 3.29], "change_of_Löwdin_charge_e": 0.26, "back_bonds_an_atom": {"before": 3.0, "kept": 0.0, "broken": 1.0, "lost_in_the_exchange": 2.0, "new": {"N": 1.0}}}], "broken_back_bonds_in_the_cell": 7}, "levels_eV": {"about": "The edges are the highest filled and lowest empty levels on the mesh, from the vacuum over the top face. The whole slab's are often states of its untreated back, so the upper half's take only levels with a third or more of their weight above about the starting slab's middle, and can jump by 1 eV or more as a level crosses that share. They are a thin slab's, which may be surface states, and aren't the bulk's ionisation energy or electron affinity.", "edges": {"r²SCAN+rVV10": {"before": {"whole_slab": [-6.38, -3.11], "upper_half": [-6.38, -3.11]}, "after": {"whole_slab": [-6.35, -2.92], "upper_half": [-6.35, -2.92]}}, "HSE06": {"before": {"whole_slab": [-6.97, -2.82], "upper_half": [-6.97, -2.82]}, "after": {"whole_slab": [-6.99, -2.67], "upper_half": [-6.99, -2.67]}}}, "rise_of_the_vacuum_level_over_the_held_atoms'_potential": {"r²SCAN+rVV10": 0.36, "RPBE": 0.34, "rev-vdW-DF2": 0.34, "HSE06": 0.39}}, "other_structures": {"others_that_r²SCAN+rVV10_relaxed_to_within_0.01_to_0.2_eV_a_cell": 0, "some_with_other_sites_or_bonds (which needn't be the next lowest)": [{"r²SCAN+rVV10_energy_above_this_one_eV_a_cell": 0.61, "added_atoms": "9 O bonded to 2 Si. Broken bonds of the surface's own: 3. New ones: 2."}, {"r²SCAN+rVV10_energy_above_this_one_eV_a_cell": 0.61, "added_atoms": "9 O bonded to 2 Si. Broken bonds of the surface's own: 5. New ones: 4."}, {"r²SCAN+rVV10_energy_above_this_one_eV_a_cell": 2.39, "added_atoms": "9 O bonded to 2 Si. Broken bonds of the surface's own: 0."}]}, "structure": {"about": "Relaxed in r²SCAN+rVV10, in Cartesian Å, and without its 18 deepest atoms.", "cell": [[13.158, 0.0, 0.0], [-6.579, 11.395, 0.0], [0.0, 0.0, 27.0]], "added": ["O 4.30 4.49 10.32", "O 10.86 1.10 10.18", "O 2.38 8.99 9.93", "O 2.72 2.42 9.70", "O 2.99 6.56 9.08", "O -0.26 9.82 8.94", "O 5.75 6.23 8.87", "O 8.50 5.02 7.38", "O 2.10 6.54 5.97"], "others": ["N 8.16 0.25 9.46", "N -4.50 8.48 9.44", "Si 4.14 3.19 9.33", "Si 9.59 1.17 9.14", "N 5.46 2.14 9.09", "Si 1.36 9.98 9.06", "Si 4.27 5.54 9.05", "Si 11.97 0.75 9.00", "Si -5.54 9.70 9.00", "N 5.95 10.51 8.98", "N -4.67 11.17 8.97", "N -2.35 6.39 8.93", "Si 7.17 1.64 8.88", "N 8.63 2.61 8.88", "Si 1.64 1.52 8.86", "N -0.02 2.03 8.82", "Si -3.15 7.80 8.81", "Si 2.94 8.13 8.60", "N 4.49 8.22 7.90", "N 4.11 4.30 7.89", "N 10.70 0.80 7.78", "N 10.93 3.83 7.75", "Si -1.65 5.53 7.70", "N 1.93 9.12 7.62", "Si 5.32 9.67 7.60", "Si 5.88 7.23 7.60", "N -2.14 11.33 7.59", "Si -0.62 3.24 7.58", "Si -1.17 9.92 7.58", "Si 9.25 3.56 7.57", "N -2.34 8.69 7.51", "N 0.02 4.89 7.49", "N 6.85 8.76 7.48", "Si -3.82 11.25 7.46", "Si 5.16 1.48 7.45", "N 6.80 1.20 7.30", "N 2.27 1.49 7.29", "Si 3.88 3.96 6.20", "N 6.35 6.33 6.16", "N 8.81 7.52 6.15", "Si 10.47 0.25 6.13", "Si 1.10 5.19 6.13", "Si 8.09 5.95 6.11", "N -0.22 9.91 6.11", "Si 1.50 9.78 6.11", "N -1.95 6.23 6.10", "N -4.42 10.35 6.09", "N 4.64 2.42 6.09", "N -0.18 2.43 6.09", "Si -2.64 7.78 6.09", "N 8.82 2.74 6.08", "N 4.80 10.19 6.07", "N 2.17 3.87 6.05", "Si 7.81 8.91 6.03", "N 2.22 11.35 6.03", "Si 1.55 2.28 6.01", "Si 7.81 1.34 6.00", "Si 5.06 1.59 4.65", "Si 5.06 9.19 4.65", "Si -1.52 5.39 4.65", "Si -3.91 11.18 4.65", "Si 2.67 7.38 4.65", "Si 9.25 3.59 4.65", "Si -1.15 10.02 4.65", "Si 5.43 6.22 4.65", "Si -1.15 2.42 4.65", "N 4.39 0.00 4.65", "N 4.39 7.60 4.65", "N -2.19 3.80 4.65", "N 0.20 5.20 4.65", "N 6.78 1.41 4.65", "N 6.78 9.00 4.65", "N 1.97 1.37 4.65", "N 1.97 8.97 4.65", "N 8.55 5.17 4.65", "N 4.41 4.82 4.65", "N 10.98 1.02 4.65", "N -2.17 8.62 4.65", "Si 1.52 2.21 3.20", "Si 1.52 9.80 3.20", "Si 8.10 6.01 3.20", "Si 3.91 4.01 3.20", "Si 10.49 0.21 3.20", "Si -2.67 7.81 3.20", "Si 1.15 5.18 3.20", "Si 7.73 1.38 3.20", "Si 7.73 8.98 3.20", "N 2.19 3.80 3.20", "N 8.77 0.00 3.20", "N -4.39 7.60 3.20", "N -0.20 9.99 3.20", "N 6.38 6.19 3.20", "N -0.20 2.39 3.20", "N 4.61 2.43 3.20", "N 4.61 10.02 3.20", "N -1.97 6.22 3.20", "N -4.41 10.38 3.20", "N 2.17 6.58 3.20", "N 8.75 2.78 3.20"]}, "notes_on_the_results": {"doubts": ["An added atom is bonded to a held one, so the slab is thin for this layer."]}, "run_times": ["r²SCAN+rVV10 relaxation of the starting surface in our DFT code, with other functionals' single points, 2 runs (123 atoms): 472 to 1,099 s each on 16 vCPUs (AMD EPYC, Intel Xeon).", "r²SCAN+rVV10 relaxations of a gas in our DFT code, with other functionals' single points, 4 runs (2 to 4 atoms): 56 to 800 s each on 8 vCPUs (AMD EPYC).", "relaxations with the treatment undone, on the learned potential PET-MAD-S (1.6): 179 s on 16 vCPUs (AMD EPYC 9755).", "HSE06 single points in our DFT code, from r²SCAN+rVV10's states, 2 runs (123 to 126 atoms): 32 to 35 s each on one H100.", "basin hopping on the learned potentials PET-MAD-XS and PET-MAD-S (1.6), 7 runs (126 atoms): 1,968 to 2,720 s each on 16 vCPUs (AMD EPYC, Intel Xeon).", "random changes to structures, with no calculation, 2 runs: 7 to 10 s each on 4 vCPUs (AMD EPYC, Intel Xeon).", "relaxations with a learned potential, and not DFT, 5 runs (126 atoms): 2 to 21 s each on one shared H100.", "r²SCAN+rVV10 relaxations of a coverage's candidates in our DFT code, with other functionals' single points, 3 runs (126 atoms): 760 to 2,508 s each on 16 vCPUs (AMD EPYC, AMD EPYC 9755, Intel Xeon 6975P-C)."]}